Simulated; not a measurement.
{"formula": "Rb2UHfO6", "space_group": "Fm-3m", "property": "orbital make-up of the electronic states", "method": {"name": "r²SCAN, with Löwdin's projections of the states", "program": "our DFT code", "known_error": "In our tests on 61 crystals, our DFT code and VASP agreed within 0.05 eV on a centre and 1 point on a share nine times in ten, but another choice of orbitals often changes a share by 10 to 60% of itself, and typically moves a centre by 0.1 eV, or by 0.3 for an early metal's d and 0.7 for a metal's p."}, "notes": ["Our DFT code projects the states on free atoms' orbitals, made orthogonal by Löwdin's method, and our own script averages over energy, so counts and shares are approximate.", "A shell's centre is the mean energy of the middle 80% of its filled states, over all its element's atoms, and its marks are the means around their 10% and 90% points. Its count includes its share of the bonds, so a formally empty shell has one too.", "What a shell has below the lowest energy that is counted, as in the 2s bands of N, O and F, is left out, so its count can be short.", "Energies are from the valence-band top, and states are counted down to −12 eV, or −17 for Rb 4p. A shell may have gaps between its marks, so its centre is a mean and needn't be a level. Weight in a distant band can pull a mark far out, and the centre too.", "In reality the 5f states of U are much changed by spin–orbit coupling and by correlation, which are left out, so their figures are only a rough guide.", "The shares of the highest filled and the lowest empty state are means over any states that are degenerate with them. Those within 0.3 eV can differ, since a flatter band nearby can outweigh that state.", "The rest of the states lies in shells that aren't named, such as most elements' outer s, or in no orbital, as between the atoms. Most metals' empty p shells aren't projected on, so their neighbours' counts and shares take in part of that weight.", "The d shell of U is wide enough to take in part of the neighbours' states, so its weight in the filled states can be too high.", "These states are calculated without spin–orbit coupling, which would split Hf 5d and Rb 4p.", "The remaining notes are on the crystal's structure and ground state.", "Where empty 5f levels set the gap, that in r²SCAN can be far narrower than a hybrid functional's, and we haven't tested it against measurement.", "With spin–orbit coupling a gap in r²SCAN is usually too narrow, so it needn't be nearer the real one than the gap without."], "structure": {"cell": {"a": 8.419}, "sites": [["Rb", "8c", 0.25, 0.25, 0.25], ["U", "4a", 0, 0, 0], ["Hf", "4b", 0.5, 0.5, 0.5], ["O", "24e", 0.2497, 0, 0]], "relaxed_in": "r²SCAN", "starting_structure": "a calculated one from the Alexandria database"}, "values": {"filled_shells": {"Rb 4p": {"electrons_per_atom": 5.9, "centre_eV": -8.38, "lower_mark_eV": -8.6, "upper_mark_eV": -7.5}, "U 6d": {"electrons_per_atom": 1.7, "centre_eV": -2.77, "lower_mark_eV": -5.8, "upper_mark_eV": -1.8}, "U 5f": {"electrons_per_atom": 2.4, "centre_eV": -1.75, "lower_mark_eV": -2.7, "upper_mark_eV": -0.9}, "Hf 5d": {"electrons_per_atom": 1.7, "centre_eV": -2.64, "lower_mark_eV": -4.6, "upper_mark_eV": -1.3}, "O 2p": {"electrons_per_atom": 4.8, "centre_eV": -1.7, "lower_mark_eV": -3.5, "upper_mark_eV": -0.3}}, "shares_within_0.3_eV_of_the_valence_band_top_percent": {"O 2p": 93, "U 5f": 2, "the rest": 5}, "shares_within_0.3_eV_of_the_conduction_band_bottom_percent": {"U 5f": 99, "the rest": 1}, "shares_of_the_highest_filled_state_percent": {"O 2p": 93, "U 5f": 2, "the rest": 5}, "shares_of_the_lowest_empty_state_percent": {"U 5f": 100}}, "ground_state": {"method": "r²SCAN", "program": "our DFT code", "energy_above_hull_meV_per_atom": 30, "magnetic_order": "none"}, "notes_on_the_results": {"notes": ["The highest energy at which Rb 4p holds most of the states is −8.18 eV, and the next band begins 3.80 eV above that."]}, "run_times": {"this_property": ["Our DFT code, r²SCAN single point with density of states (10 atoms, 5×5×5 k-mesh, 12×12×12 k-mesh for the density of states): 11 s on 16 vCPUs (Intel Xeon)."]}}